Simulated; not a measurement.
{"formula": "BaNb2O6", "space_group": "Pbam", "property": "point defect", "of": {"defect": "K on Ba's site"}, "method": {"name": "HSE06 supercell at one k-point, with the atoms held where r²SCAN left them after a search in PBEsol, and corrected for its size", "program": "VASP 6.6.1, with our DFT code for the band gap and the permittivities, and pydefect 0.10.1 for the correction", "known_error": "Only two deep acceptors' levels were checked, which were 0.06 and 0.13 eV deeper than measured; it binds localised holes less deeply than our study in r²SCAN, by up to 2 eV in the widest gaps."}, "notes": ["Only the nearest neighbours are listed, so longer bonds may be left out.", "In such a compound of Nb, HSE06's gap may be too wide as well as too narrow, and the levels' depths err with it.", "The remaining notes are on the crystal's structure and ground state.", "A measured crystal that otherwise matches it is reported with a distortion to a lower symmetry, which the calculated one lacks.", "In a wide-gap oxide of Ti, V, Nb, Ta, Mo or W, the gap in r²SCAN is typically 0 to 15% below the measured edge of absorption, by our tests."], "caution": "Some of these results are doubtful; see the notes after them.", "values": {"host_band_gap_eV": 4.08, "stable_charges": null, "transition_levels": [{"charges": "+2/-1", "above_valence_band_eV": null, "below_conduction_band_eV": null}]}, "structure": {"cell": {"a": 6.13, "b": 10.47, "c": 3.897}, "sites": [["Ba", "2a", 0, 0, 0], ["Nb", "4h", 0.0447, 0.3483, 0.5], ["O", "4g", 0.0925, 0.3483, 0], ["O", "4h", 0.1136, 0.8048, 0.5], ["O", "4h", 0.1955, 0.5397, 0.5]], "relaxed_in": "r²SCAN", "starting_structure": "a measured one from the Crystallography Open Database"}, "ground_state": {"method": "r²SCAN", "program": "our DFT code", "energy_above_hull_meV_per_atom": 0, "magnetic_order": "none"}, "notes_on_the_results": {"notes": ["Charges from +3 to −1 were calculated, in a supercell of 72 atoms whose images lie 9.9 Å apart. There, at one mean-value k-point, away from Γ, VASP relaxed twelve defect structures with PBEsol, and then, with r²SCAN, the best at each charge that the defect held. A relaxation stops, often at its first step in the second functional, once it is predicted to gain under 4 meV more in the first or 8 meV in the second, and that gain is counted. One that runs out of steps may have up to 50 meV left. The size correction (after Kumagai and Oba) uses a static permittivity of 17 to over 200 by axis.", "VASP then ran HSE06 on four of the defect's structures and on the perfect cell, with the atoms held. Those are the states that were stable in r²SCAN or might become so, and the hybrid hasn't tested any other charge. The valence-band top is the perfect cell's highest level, moved by r²SCAN's step from its k-point to the true top, and the gap of 4.1 eV is HSE06's by our DFT code.", "The study in r²SCAN has these doubts. The closed shell at a charge of +1 came out unstable beside a stable open one, from whose structure it wasn't started. So a lower form or spin of it may have been missed, and its energy and levels aren't settled. A hole traps itself beside it by 0.51 eV, and in the perfect crystal by 0.45 eV, so the defect hardly binds it, and the energy and levels at a charge of 0 aren't counted. The hybrid ran only on its structures, so a level beside a charge of +1 and 0 isn't settled here either.", "As the Fermi level rises through the gap, the defect's charge seems to go from +2 to −1. (+2/−1) isn't settled, and came out 0.49 eV above the valence-band top and 3.59 eV below the conduction-band bottom. It takes more than one electron at once (negative U), and there the charge +1 lies 0.43 eV higher and 0 lies 0.04 eV higher.", "Counting from the valence-band top, the study from r²SCAN's energies, in the same gap, has (+2/0) unsettled at 0.40 eV; (0/−1) at 0.51 eV. That study's energy at a charge of 0 isn't plain r²SCAN's, whose self-interaction tends to spread a carrier. The trapped hole's energy is taken from its orbital, as calculated in the same structure without that carrier. Not all of that study's levels are settled.", "At a charge of −1, it has 10 O at 2.74 to 3.02 Å, where Ba had 10 O at 2.73 to 2.96 Å. At a charge of +2, with one unpaired electron and 86% of the atoms' spin on two O, it has 9 O at 2.54 to 2.94 Å, where Ba had 10 O at 2.73 to 2.96 Å, and lies 0.4 Å off the site, and one O atom has moved 1.1 Å towards the defect's site.", "At a charge of +2, HSE06 leaves a force of 2.5 eV/Å, net of any in the perfect cell, on an atom, so that state might gain up to some tenths of an eV by relaxing. With self-interaction taken out, the study in r²SCAN traps a hole 0.51 eV from the valence-band top, at a charge of 0. Methods can differ by half an eV or more on such a carrier, even on one structure.", "The remaining notes are on the crystal's structure and ground state.", "The crystal's relaxation began in space group P2_1/c with 18 atoms in the primitive cell, and ended within 0.03 Å of the higher symmetry of space group Pbam."]}, "run_times": {"this_property": ["Our DFT code, r²SCAN single point (18 atoms, 36 k-points): 12 s on 4 vCPUs (AMD EPYC).", "Our DFT code, r²SCAN single point (18 atoms, 150 k-points): 9 s on 16 vCPUs (AMD EPYC).", "Our DFT code, HSE06 single point with band energies (18 atoms, 30 k-points, bands at 3 k-points): 81 s on 16 vCPUs (Intel Xeon).", "Our DFT code, r²SCAN single point with band energies (18 atoms, 84 k-points, bands at 4 k-points): 15 s on 4 vCPUs (AMD EPYC).", "Our DFT code, r²SCAN DFPT Γ-point phonons, permittivity and Born charges with their ground state (18 atoms, 36 k-points, 36-point k-mesh for the density and further k-points of its own for the field's response): 37 s on 16 vCPUs (AMD EPYC).", "Our DFT code, r²SCAN DFPT Γ-point phonons with their ground state (18 atoms, 150 k-points): 2.1 min on 16 vCPUs (Intel Xeon).", "pydefect, finite-size charge corrections, 24 runs: 2 to 5 s each on 4 vCPUs, summing to 67 s.", "Its runs, timed or not, include those on the perfect crystal, and the semilocal search for the defect's structures."]}}